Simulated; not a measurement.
{"formula": "Bi6TeO12", "space_group": "R-3", "property": "point defect", "of": {"defect": "interstitial O"}, "method": {"name": "r²SCAN+rVV10 supercell at one k-point, searched from several starting structures in PBEsol, relaxed in VASP, given its energies by single points in our DFT code, corrected for its size, and set against HSE06's band edges", "program": "VASP 6.6.1 for the supercells' structures, with our DFT code for their energies, our DFT code for the band edges and the permittivity, and pydefect 0.10.1 for the correction", "known_error": "This sort of defect wasn't checked systematically, but donors' levels deeper than 0.1 eV were 0.4 eV from measured ones on average, and anion vacancies' 0.6 eV; formation energies were 0.5 eV off for Schottky and Frenkel pairs, nearly all in halides, and a like calculation of neutral oxygen vacancies was 0.8 eV off. All those tests but the oxygen vacancies' had VASP's energies for the supercells, and not our DFT code's. The cells weren't relaxed again in our DFT code, which would usually change the energies only slightly. A capture's relaxation and emission peak are more sensitive to that."}, "notes": ["Charges from +2 to −2 were calculated, in a supercell of 76 atoms whose images lie 10.4 Å apart. There, at one mean-value k-point, away from Γ, VASP relaxed 18 defect structures with PBEsol, and then, with r²SCAN+rVV10, the best at each charge that the defect held. A relaxation stops, often at its first step in the second functional, once it is predicted to gain under 4 meV more in the first or 8 meV in the second, and that gain is counted. One that runs out of steps may have up to 50 meV left. The size correction (after Kumagai and Oba) uses a static permittivity of 21 to 40 by axis.", "The remaining notes are on the crystal's structure and ground state.", "Without spin–orbit coupling, a wide gap in r²SCAN+rVV10 of an oxide of Bi is typically within about 10% of the measured edge of absorption.", "With spin–orbit coupling a gap in r²SCAN+rVV10 is usually too narrow, so it needn't be nearer the real one than the gap without."], "values": {"host_band_gap_eV": 3.52, "stable_charges": [2, 0, -2], "further_charges_may_be_stable": true, "transition_levels": [{"charges": "+2/0", "above_valence_band_eV": 0.39, "below_conduction_band_eV": 3.14}, {"charges": "0/-2", "above_valence_band_eV": 1.04, "below_conduction_band_eV": 2.49}], "formation_energy_with_fermi_level_at_valence_band_top_eV": {"+2": 1.06, "+1": 1.74, "0": 1.83, "-2": 3.9}, "formation_energy_with_fermi_level_in_mid_gap_eV": 0.38, "growth_for_these_energies": {"favours_the_defect": "most", "chemical_potentials_from_elements_at_0_K_eV": {"O": -1.1}, "in_equilibrium_with": ["the phases into which the crystal would decompose, in its place", "O₂ gas at 1000 K and 1 bar"]}, "opposite_growth": {"chemical_potentials_from_elements_at_0_K_eV": {"O": -1.74}, "in_equilibrium_with": ["the phases into which the crystal would decompose, in its place", "solid Bi₂O₃ from the Materials Project", "solid Bi₆Te₂O₁₅", "solid Bi₂O₂(TeO₃) from the Materials Project"], "adds_to_formation_energy_eV": 0.64}, "capture_of_a_carrier": {"charge_before": 2, "captures": "electron", "zero_phonon_line_eV": 2.84, "relaxation_energy_eV": 0.77, "mean_phonon_energy_meV": 55, "huang_rhys_factor": 13.9, "classical_barrier_to_nonradiative_capture_eV": 1.4, "emission_peak_if_radiative_eV": 2.07, "emission_width_at_300_K_eV": 0.55}}, "structure": {"cell": {"a": 10.41, "c": 9.317}, "sites": [["Bi", "18f", 0.0465, 0.2393, 0.6558], ["Te", "3a", 0, 0, 0], ["O", "18f", 0.0428, 0.172, 0.8845], ["O", "18f", 0.039, 0.2019, 0.3902]], "relaxed_in": "r²SCAN+rVV10", "starting_structure": "a calculated one from the Open Quantum Materials Database"}, "ground_state": {"method": "r²SCAN+rVV10", "program": "our DFT code", "energy_above_hull_meV_per_atom": 17, "magnetic_order": "none"}, "notes_on_the_results": {"notes": ["Aligned by the mean electrostatic potential, HSE06's valence-band top lies 0.46 eV below r²SCAN+rVV10's, and its conduction-band bottom 0.27 eV above r²SCAN+rVV10's, whose gap is 2.79 eV with the supercell's settings. These values leave out spin–orbit coupling, which narrows the ground state's gap by 0.23 eV. Unless it is said below, a deep level stays put while those edges move, so its depth changes by that edge's shift.", "The formation energies and levels are from single points in our DFT code with r²SCAN+rVV10, at the same k-point, on the structures that VASP relaxed: the perfect cell's and the defect's at charges of +2, +1, 0, −1 and −2. The elements' energies are our DFT code's too, as the chemical potentials are. The structures, the spins, the orbitals that decide which states count, the trapped hole's binding and the relaxation that follows a capture are VASP's. So are r²SCAN's own gap and band edges above, and the energy by which the perfect crystal traps a carrier, which therefore compares only roughly with the energies here.", "The level (+2/0) takes more than one electron at once (negative U), and there the charge +1 lies 0.30 eV higher. The level (0/−2) is where those two charges cross, but the charge −1 may be stable between them, since the search for a trapped hole found only one that has at most a quarter of its orbital on any one atom, and whose depth this method can't give. Such a carrier can still be a small polaron that one atom shares with its neighbours. By r²SCAN or r²SCAN+rVV10, with the self-interaction taken out, most that we examined had over two thirds of their orbital on seven atoms. The charge of 0 may not be stable at all, since the state at a charge of −1 may lie lower.", "At a charge of −2, it has 3 Bi at 2.12 Å and 3 O at 2.50 Å. At a charge of 0, it has 3 Bi at 2.10 to 2.17 Å and 3 O at 2.53 Å, and one O atom has moved 0.7 Å away from it. At a charge of +2, it has 1 O at 1.41 Å.", "These energies put the crystal 17 meV per atom above its competing phases of other formulas, which is within the functional's error, so it is taken as level with them, which narrows the chemical potentials' range or fixes them. From its element at 0 K, whatever else that would form, it costs 1.10 eV less.", "At a charge of +2 the defect can capture an electron from the conduction-band bottom, which frees 2.84 eV. The atoms then move, by 3.3 amu^½ Å in mass-weighted distance, and give 0.77 eV to phonons, so the emission peaks at 2.07 eV. Of that relaxation, 0.22 eV is the correction for the cell's size, mostly for the ions' polarisation beyond it. The motion and its forces are only those within the cell. By the forces that set off that motion, the phonons' mean energy is 55 meV, and so the Huang–Rhys factor is 14. That makes the band 0.49 eV wide at half its height in the cold, and 0.55 eV at 300 K. The two states' parabolas cross 1.4 eV up, which is the classical barrier to capture without light. Any error in HSE06's gap passes into these energies. This capture is at the level (+2/+1), 0.68 eV above the valence-band top and 2.84 eV below the conduction-band bottom. That isn't among the levels above, since the state at a charge of +1 misses being stable by 0.30 eV where it comes nearest. In that state, with one unpaired electron, it has 1 O at 1.40 Å. Stiff modes rule the phonons' mean energy, so the Huang–Rhys factor is a lower bound. The electron is taken from its band's edge, though by this method it first traps itself in this crystal, by 0.57 eV, which would lower the zero-phonon line by as much. In our tests in GaN, this method's emission peaks were 0.15 to 0.9 eV too low.", "These further numbers aren't settled. A state at a charge of −1 isn't counted, since a carrier might trap itself more deeply. If it is counted, then by r²SCAN+rVV10's own states, at +2, +1, 0, −1 and −2, the metastable (−1/−2) lies 1.00 eV above the valence-band top. At a charge of −1 the search for a trapped hole found one that is bound by 0.99 eV, but only 24% of it lies on its leading atom. The distortion that traps the hole costs 0.72 eV, so that its light would peak at 1.81 eV.", "O₂ is taken as no richer than at 1000 K and 1 bar, and all else is at 0 K. With the Fermi level less than 1.57 eV below the conduction-band bottom its energy is below zero, so it would form until it had pushed the Fermi level back.", "The level (+2/0) lies inside r²SCAN's own valence band, and would leave the gap if it moved with that edge to HSE06's. By this method, the last hole at a charge of +2 is bound hardly more deeply, if at all, than one that traps itself in the perfect crystal, which gains perhaps 0.26 eV with its self-interaction avoided. So it may belong or pass to the host, and that charge may not be stable. Each charge's spin was chosen at a k-point that splits degenerate levels, and in PBEsol unless another came close there, so a higher one may be the true one. Only its likeliest places were calculated, so a lower one may have been missed. Only the nearest neighbours are listed, so longer bonds may be left out. In such a compound of Bi, HSE06's gap may be too wide as well as too narrow, and the levels' depths err with it. The edges' error also passes into the formation energies of charged states, and of those with a shallow or localised carrier."]}, "run_times": {"this_property": ["Our DFT code, r²SCAN single point (19 atoms, 54 k-points): 9 s on 4 vCPUs (AMD EPYC).", "Our DFT code, r²SCAN single point (19 atoms, 144 k-points): 9 s on 16 vCPUs (AMD EPYC).", "Our DFT code, r²SCAN single point with band energies, 3 runs (19 atoms, 54 k-points): from 9 s (bands at 48 k-points) to 12 s (bands at 68 k-points) on 16 vCPUs (AMD EPYC), summing to 30 s.", "Our DFT code, r²SCAN single point with band energies (19 atoms, 80 k-points, bands at 4 k-points): 12 s on 4 vCPUs (AMD EPYC).", "Our DFT code, HSE06 single point with band energies (19 atoms, 54 k-points, bands at 3 k-points): 1.8 min on 16 vCPUs (AMD EPYC).", "Our DFT code, r²SCAN DFPT Γ-point phonons, permittivity and Born charges with their ground state (19 atoms, 54 k-points, further k-points of its own for the field's response): 49 s on 16 vCPUs (AMD EPYC).", "pydefect, finite-size charge corrections, 25 runs: 2 to 7 s each on 4 vCPUs, summing to 67 s.", "Our DFT code, r²SCAN+rVV10 single point, 6 runs (1 k-point): from 28 s (77 atoms, charged cell) to 55 s (77 atoms, spin-polarised, charged cell) on 4 vCPUs (Intel Xeon), summing to 3.8 min.", "Our DFT code, r²SCAN+rVV10 single point with band energies (19 atoms, 80 k-points, bands at 4 k-points): 14 s on 4 vCPUs (Intel Xeon).", "Its runs, timed or not, include those on the perfect crystal, and any on an element, but not those behind its hull of competing phases."]}}